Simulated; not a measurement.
{"formula": "KCuF3", "space_group": "I4/mcm", "property": "relaxed structure and ground state", "method": {"name": "revPBE+D3", "program": "dft", "in_general": "The crystal is relaxed with density functional theory in a plane-wave PAW code, using revPBE+D3, with spin. That is revPBE, a GGA functional, with the D3(BJ) correction for dispersion forces. DFT starts from a learned potential's guess (PET-MAD or PET-OMat) where that lies near the starting structure, and from the starting structure too where the guess goes far. A few collinear magnetic orders are tried wherever a moment survives, and the relaxation keeps the starting symmetry unless such an order lowers it. All this is at 0 K, for perfectly ordered crystals, without zero-point energy, spin–orbit coupling or a Hubbard U."}, "values": {"volume_Å3_per_atom": 14.06, "density_g_per_cm3": 3.77, "formation_energy_eV_per_atom": -2.011, "band_gap_eV": 0.44, "least_direct_gap_eV": 0.47, "magnetic_order": "antiferromagnetic", "net_spin_moment_μB_per_formula_unit": 0.0, "largest_atomic_spin_moment_μB": 0.61}, "structure": {"cell": {"a": 5.95, "c": 7.946}, "sites": [["K", "4a", 0, 0, 0.25], ["Cu", "4d", 0, 0.5, 0], ["F", "4b", 0, 0.5, 0.25], ["F", "8h", 0.2281, 0.7281, 0]], "relaxed_in": "revPBE+D3", "starting_structure": "a measured one from the Crystallography Open Database", "before_relaxation": {"space_group": "I4/mcm", "cell": {"a": 5.86, "c": 7.853}, "sites": [["K", "4a", 0, 0, 0.25], ["Cu", "4d", 0, 0.5, 0], ["F", "4b", 0, 0.5, 0.25], ["F", "8h", 0.223, 0.723, 0]]}}, "measured": ["Measured at an unlisted temperature: a = 5.860 Å and c = 7.853 Å (Physics and Chemistry of Minerals 23, 141, 1996; COD 9006349). The relaxed volume is 4.3% larger. In the measured cell, the relaxed fractional coordinates put every atom within 0.05 Å of its measured place."], "notes_on_the_results": {"notes": ["Relaxed KCuF₃: space group I4/mcm, 10 atoms in the primitive cell, 14.06 Å³ per atom, 3.77 g/cm³", "Neighbours: K has 12 F (8 at 2.90 and 4 at 2.97 Å) [KF₁₂ cuboctahedron]. Cu has 6 F (2 at 1.92, 2 at 1.99 and 2 at 2.29 Å) [CuF₆ octahedron, uneven bonds]. F1 has 2 Cu at 1.99 Å (180° apart) and 4 K at 2.97 Å. F2 has 2 Cu at 1.92 and 2.29 Å (180° apart) and 4 K at 2.90 Å. The shortest K–Cu distance is 3.58 Å, K–K 3.97 Å and Cu–Cu 3.97 Å.", "Formation energy: −2.011 eV per atom, from bcc K (space group Im-3m), fcc Cu (space group Fm-3m) and F₂ molecules.", "Magnetism: antiferromagnetic, with no net moment. Spins are opposed in all of the Cu–Cu pairs at 3.97 Å and in none at 4.21 Å. The spins form alternating (001) layers, 4.0 Å apart. In the usual tetragonal axes of the undistorted crystal, they are (110) layers. The pairs that F bridges at over 140° are Cu–F–Cu at 3.97 Å (180°), all opposed; and Cu–F–Cu at 4.21 Å (180°), all parallel. The moments within atomic spheres, whose radii are about 0.4 of each atom's shortest bond and so grow with it, are Cu ±0.61, F2 ±0.07 μB.", "This is the lowest state found from seven collinear starts. On the structure relaxed from parallel spins, rougher runs with fewer k-points give the states these energies in meV per Cu, by the share of Cu–Cu pairs that are opposed: parallel, 0; 2/3 at 4.08 Å and half at 5.78 Å (0.5 μB on Cu), +0.4; half at 4.08 Å and half at 5.78 Å, +0.9; this order (1/3 at 4.08 Å and 2/3 at 5.78 Å), +1.3. With each relaxed and with the full k-points, this state lies 50 meV per Cu below parallel spins. The list leaves out further states, from +10.5 up.", "This order ends lower than in the list, after a relaxation that strains the crystal by up to 3.0% and shifts atoms by up to 0.18 Å.", "Band gap (revPBE+D3): 0.44 eV, indirect. The least direct gap is 0.47 eV. That is in the zone of the magnetic cell, which is twice as large as the crystal's primitive cell and folds its bands."]}, "run_times": {"this_calculation": ["revPBE+D3 single point, 8 runs: from 5 s (10 atoms, 5×5×5 k-mesh, light settings) to 1.9 min (20 atoms, 64 k-points, spin-polarised, light settings) on 4 vCPUs, summing to 3.4 min.", "revPBE+D3 single point (40 atoms, 32 k-points, spin-polarised, light settings): 14 s on 16 vCPUs (Intel Xeon).", "revPBE+D3 relaxation, 7 runs (spin-polarised): from 5 s (10 atoms, 9×9×9 k-mesh, 2 steps) to 1.7 min (40 atoms, 80 k-points, 10 steps) on 16 vCPUs, summing to 3.6 min.", "revPBE+D3 relaxation (10 atoms, 7×7×7 k-mesh, 8 steps): 15 s on 4 vCPUs (AMD EPYC).", "revPBE+D3 single point (10 atoms, 5×5×5 k-mesh, spin-polarised, light settings): 37 s on 4 vCPUs (Intel Xeon).", "revPBE+D3 single point with band energies, 2 runs (20 atoms, 360 k-points, spin-polarised): 19 s (bands at 28 k-points) and 27 s (bands at 101 k-points) on 16 vCPUs (AMD EPYC).", "s-dftd3, D3 dispersion energies at several volumes (20 atoms): 1 s on 4 vCPUs (AMD EPYC).", "Together these used 91 vCPU-minutes."]}}